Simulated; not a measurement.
{"formula": "RbPbAs", "space_group": "P6_3mc", "property": "refractive index and optical absorption", "method": {"name": "r²SCAN with spin–orbit coupling, by independent particles, with the shift that would give HSE06's gap without the coupling, and without excitons, local fields or phonons", "program": "dft", "known_error": "In our tests it missed 15 measured gaps of compounds of Tl, Pb or Bi by 0.4 eV on average, mostly too low, and eight refractive indices were 4% too high."}, "notes": ["Each transition is smeared by 0.1 eV, which limits how well an onset is placed.", "The remaining notes are on the crystal's structure and ground state.", "The ground state's two gaps alone don't show whether spin–orbit coupling has inverted the bands.", "Without spin–orbit coupling, the gap in r²SCAN+rVV10 of a compound of Pb, Bi or Po can be far wider than the real one, as it is in PbTe and Bi₂Te₃.", "With spin–orbit coupling a gap in r²SCAN+rVV10 is usually too narrow, unless the bands are inverted, so it needn't be nearer the real one than the gap without."], "caution": "Some of these results are doubtful; see the notes after them.", "structure": {"cell": {"a": 4.307, "c": 12.937}, "sites": [["Rb", "2b", "1/3", "2/3", 0], ["Pb", "2a", 0, 0, 0.2221], ["As", "2b", "1/3", "2/3", 0.3256]], "relaxed_in": "r²SCAN+rVV10", "starting_structure": "a calculated one, made by putting other elements into a structure from the Materials Project or the Crystallography Open Database and relaxing it with the learned potential PET-OMat"}, "values": {"refractive_index_at_long_wavelengths": 3.39, "electronic_permittivity": 11.5, "refractive_index_at_589_nm": 3.48, "refractive_index_at_589_nm_by_polarisation": {"across c": 3.8, "along c": 2.74}, "birefringence_at_long_wavelengths": 0.642, "birefringence_at_589_nm": 1.06, "abbe_number": null, "onset_of_direct_absorption_at_1_per_μm_eV": 0.52, "onset_above_band_gap_eV": 0.08, "onset_of_direct_absorption_at_10_per_μm_eV": 1.51, "direct_absorption_at_589_nm_per_μm": 25, "efficiency_of_an_ideal_solar_cell_0.5_μm_thick_by_direct_absorption_percent": 11.2}, "ground_state": {"method": "r²SCAN+rVV10", "program": "dft", "energy_above_hull_meV_per_atom": 0, "magnetic_order": "none"}, "notes_on_the_results": {"notes": ["Every transition is moved up by 0.10 eV, which without the coupling would make the least direct gap 0.86 eV, as in HSE06. The coupling narrows r²SCAN's least direct gap by 0.34 eV, to 0.42 eV, which the shift makes 0.52 eV. It narrows r²SCAN's band gap by 0.22 eV, and the same change turns the 0.66 eV in HSE06 into 0.44 eV.", "Up to 8 eV, the mean ε₂, smoothed by 0.1 eV, has a peak of 14 at 3.4 eV.", "Light of 589 nm lies above the direct gap, so the index there is the real part of a complex one, which we haven't tested and which can change fast with the wavelength. The mean index doesn't rise from 656 nm to 486, where it is 3.69 and 3.49, so it has no Abbe number.", "Sunlight (AM1.5G) offers 66.8 mA/cm² above the band gap of 0.44 eV, of which a film 500 nm thick on a mirror, with no reflection at its front, absorbs 63.6 by direct transitions. With only the radiative loss of a perfect absorber with that gap, a film's efficiency would be 11.2%.", "Without the coupling, by the same functional and shift, absorption would reach 1 per μm at 0.86 eV, which is 0.20 eV above its band gap of 0.66 eV; at 589 nm the absorption would be 24 per μm and the index 3.76; a film's efficiency would be 18.1%.", "The coupling could be strong enough here to have inverted the bands, which this crystal's symmetry wouldn't show. If it has, this isn't an ordinary insulator's spectrum."]}, "run_times": {"this_property": ["r²SCAN single point, 2 runs (6 atoms): 6 s (54 k-points) and 9 s (243 k-points) on 4 vCPUs (Intel Xeon).", "r²SCAN single point with band energies, 5 runs (6 atoms, 147 k-points): from 8 s (bands at 14 k-points) to 18 s (bands at 83 k-points) on 4 vCPUs (Intel Xeon), summing to 54 s.", "HSE06 single point with band energies (6 atoms, 147 k-points, bands at 4 k-points): 30 s on 16 vCPUs (Intel Xeon).", "r²SCAN+SOC single point with band energies (6 atoms, 147 k-points, with a search for the band edges over many further k-points): 6 s on 16 vCPUs (AMD EPYC).", "r²SCAN+SOC ground state and band symmetries (6 atoms, 72 k-points): 47 s on 16 vCPUs (Intel Xeon).", "r²SCAN+SOC single point with independent-particle optics (6 atoms, 243 k-points, 15,552-point k-mesh for the optics, 150 bands): 14 min on 16 vCPUs (Intel Xeon).", "r²SCAN single point with independent-particle optics (6 atoms, 243 k-points, 15,552-point k-mesh for the optics, 75 bands): 72 s on 16 vCPUs (Intel Xeon).", "r²SCAN single point with independent-particle optics (6 atoms, 192 k-points, 75 bands, k·p interpolation between the k-points): 43 s on 4 vCPUs (Intel Xeon).", "Together these used 4.7 vCPU-hours."]}}